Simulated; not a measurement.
{"formula": "PbOs2O2Cl6", "space_group": "Immm", "property": "Mössbauer parameters", "of": {"nucleus": "189Os"}, "method": {"name": "r²SCAN+rVV10", "program": "dft", "known_error": "These runs use the DFT code's usual PAW data, as the ground state did."}, "notes": ["The parameters are for atoms at rest. Velocities are for the γ ray of 36.2 keV. The coupling is eQVzz, for the ground level's tabulated quadrupole moment Q of +860 mb (Stone, IAEA, INDC(NDS)-0833, 2021).", "The hyperfine field rests on the calculated magnetic order, leaves out its orbital and dipolar parts, which can be as large, and isn't given as a value. It has hardly been tested at this nucleus, and may be several times off.", "The isomer shift is against a source of ¹⁸⁹Ir, from the density at the nucleus by a straight line that is fitted to the measured shifts of 5 sites. So few sites, none of them in an alloy, make the known error itself unsure, and three of them are complex ions, which we calculated in salts of our own choice. We haven't compared this nucleus's calculated couplings with measured ones.", "Spin–orbit coupling is left out, which can move the gradients at and beside Pb and Os. In our tests it moved some heavy elements' by next to nothing, and Bi's in Bi₂Se₃ by over half.", "The gradients are those of the magnetic state, whose order, uneven filling of the orbitals or slight distortion can give a site a gradient or an asymmetry that the structure's symmetry forbids.", "The gradient at Os depends on how its open d shell is filled, which spin–orbit coupling, left out here, can change. In our tests on four salts of Fe with nearly degenerate d orbitals, the splittings were mostly 1.6 to 3 times too large.", "The remaining notes are on the crystal's structure and ground state.", "The ground state leaves out spin–orbit coupling, which may narrow or close its gap.", "Without a U, the gap in r²SCAN+rVV10 of a compound with moments on an open d shell can be several times too narrow.", "r²SCAN+rVV10 can choose the wrong magnetic order, or give one to a crystal that really has none."], "caution": "The crystal's structure or ground state is in some doubt; see the notes after the results.", "structure": {"cell": {"a": 3.707, "b": 10.548, "c": 11.368}, "sites": [["Pb", "2a", 0, 0, 0], ["Os", "4h", 0, 0.1699, 0.5], ["O", "4g", 0, 0.3297, 0], ["Cl", "4i", 0, 0, 0.3608], ["Cl", "8l", 0, 0.3354, 0.3574]], "relaxed_in": "r²SCAN+rVV10", "starting_structure": "a calculated one, made by putting other elements into a structure from the Materials Project or the Crystallography Open Database and relaxing it with the learned potential PET-OMat"}, "values": {"sites": {"Os": {"isomer_shift_mm_per_s": 0.93, "quadrupole_coupling_mm_per_s": -20.11, "Vzz_1e21_V_per_m2": -28.2, "asymmetry": 0.12, "Vzz_axis": "along a (towards a neighbouring O)", "contact_hyperfine_field_T": null}}}, "ground_state": {"method": "r²SCAN+rVV10", "program": "dft", "energy_above_hull_meV_per_atom": null, "magnetic_order": "antiferromagnetic"}, "notes_on_the_results": {"notes": ["At Os the calculation gives a contact hyperfine field of size 31.1 T.", "By Löwdin's projections in the DFT code, Os's d orbitals hold 6.33 electrons, and dxy + dx²−y² − (dxz + dyz)/2 − dz² is +0.60, with z along the axis of Vzz. These counts move charge from anions to cations, so they compare only between sites with like neighbours, and to about 0.03 electron. A positive imbalance makes Vzz more positive, but uneven p orbitals, which aren't counted, often outweigh it.", "The remaining notes are on the crystal's structure and ground state.", "The ground state leaves out spin–orbit coupling, which is strong on Os, and can change or remove the moments, and with them the order and any gap.", "We don't give the energy above the hull, which is in doubt."]}, "run_times": {"this_property": ["r²SCAN+rVV10 single point with electric field gradients (22 atoms, 96 k-points, spin-polarised): 85 s on 16 vCPUs (Intel Xeon).", "r²SCAN+rVV10 single point (22 atoms, 96 k-points, spin-polarised): 41 s on 16 vCPUs (Intel Xeon).", "Together these used 34 vCPU-minutes."]}}